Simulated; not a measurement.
{"formula": "Cr2Ru5Ir", "space_group": "Amm2", "property": "magnetic ordering temperature, exchange couplings and magnons", "method": {"name": "r²SCAN linear response, with a classical Monte Carlo", "program": "The DFT code and UppASD 6.0.2"}, "notes": ["The spins are turned slightly, with all the electrons free to relax, and the energy is mapped on E = −Σ J e·e over pairs of unit vectors, so a positive J favours parallel spins.", "The Curie–Weiss temperature is much rougher than an ordering temperature, and can have the wrong sign where couplings compete.", "A coupling's neighbours are the number of such pairs that an atom of its first site has, on average.", "An element's sites are numbered as they come in the structure.", "The values leave out spin–orbit coupling.", "The remaining notes are on the crystal's structure and ground state.", "r²SCAN puts the magnetic metals Cr, Fe and Co too low in energy beside many of their compounds, so one that has been made can seem unstable, most of all where that element is among its competing phases.", "r²SCAN can give a metal moments that are too large, or that the real one lacks, and can choose the wrong order."], "caution": "Some of these results are doubtful; see the notes after them.", "structure": {"cell": {"a": 4.272, "b": 5.395, "c": 9.356}, "sites": [["Cr", "2a", 0, 0, 0], ["Cr", "2b", 0.5, 0, 0.3337], ["Ru", "2a", 0, 0, 0.4998], ["Ru", "4d", 0, 0.247, 0.2512], ["Ru", "4e", 0.5, 0.2474, 0.0843], ["Ir", "2b", 0.5, 0, 0.8356]], "relaxed_in": "r²SCAN", "starting_structure": "a calculated one from the Open Quantum Materials Database"}, "values": {"curie_temperature_K": 1230, "mean_field_temperature_K": 1420, "curie_weiss_temperature_K": 1420, "model_keeps_the_order": true, "magnon_bandwidth_meV": 425, "mean_spins_by_hirshfeld_partitioning_μB": {"Cr1": 2.39, "Cr2": 2.36}, "chief_couplings": [{"pair": "Cr1–Cr2", "distance_Å": 3.78, "neighbours": 6, "J_meV": 26.3}, {"pair": "Cr1–Cr2", "distance_Å": 7.13, "neighbours": 6, "J_meV": 5.7}, {"pair": "Cr1–Cr1", "distance_Å": 4.27, "neighbours": 2, "J_meV": -12.8}, {"pair": "Cr1–Cr1", "distance_Å": 5.4, "neighbours": 6, "J_meV": 25.1}, {"pair": "Cr2–Cr2", "distance_Å": 4.27, "neighbours": 2, "J_meV": -10.8}, {"pair": "Cr2–Cr2", "distance_Å": 5.4, "neighbours": 6, "J_meV": 23.5}]}, "ground_state": {"method": "r²SCAN", "program": "dft", "energy_above_hull_meV_per_atom": 30, "magnetic_order": "ferrimagnetic"}, "notes_on_the_results": {"notes": ["In this calculation it is a metal. The moments on Ru1 (0.51 μB), Ru2 (0.58 μB), Ru3 (0.55 μB) and Ir (0.25 μB) count as induced, and not as spins. Induced moments are by Hirshfeld's partitioning. The spins of Cr1 and Cr2 are given the atoms' own moments, by Hirshfeld's partitioning, since the DFT code's figure for the moment that turns with each is much smaller, or of the other sign. The magnons depend on that choice, and are rough.", "All of one atom's couplings add up to: Cr1 +373, Cr2 +362 meV. The model fades them out between 12 and 24 Å, and each sum is of the faded ones, though the chief couplings are given whole.", "In the model this order is stable against every small turn, so no spiral, canting or other order lies lower.", "The magnons are from linear spin-wave theory without anisotropy, and the stiffness D of ħω = Dq² is 4620 meV Å², the geometric mean of three principal values that run from 3900 to 5200. That is an exchange stiffness A of 30 pJ/m. The stiffness is for the crystal's own net moment, which is 0.36 times the sum of the model's spins. With the two so far apart, neither stiffness is given as a value. The higher magnons would be broadened by the electrons' spin flips.", "The response is on a k-mesh of 864 points, with a smearing of 0.1 eV.", "A metal's distant couplings converge slowly. In our test on 142 metals of up to 16 atoms, by the force theorem, a k-mesh 1.5 times as fine, with the couplings faded out by 36 Å, changed the mean-field temperature by a median 1%. It changed those stiffnesses and magnon speeds that we would give as values by a median 3%, and one in ten by over 14%, and it reversed the order's stability against small turns in 9 of the metals."]}, "run_times": {"this_property": ["r²SCAN single point (8 atoms, 175 k-points, spin-polarised, light settings): 12 s on 4 vCPUs (AMD EPYC).", "r²SCAN single point with exchange couplings (8 atoms, 864 k-points, spin-polarised): 4.8 min on 16 vCPUs (Intel Xeon).", "UppASD, classical Heisenberg Monte Carlo temperature scan with the model's ground state and spin waves (2 spins and 1,090 couplings per cell, supercells of some thousands of spins): 4.2 min on 4 vCPUs (AMD EPYC).", "Together these used 93 vCPU-minutes."]}}